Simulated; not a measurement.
{"formula": "Ag2PdBr8", "space_group": "C2/m", "property": "refractive index and optical absorption", "method": {"name": "r²SCAN+rVV10 by independent particles, moved to HSE06's gap, without excitons, local fields, phonons or spin–orbit coupling", "program": "dft", "known_error": "In our tests on 54 crystals with direct gaps over 1.2 eV, it missed the refractive index measured below the gap by 3% on average, while Abbe numbers were about a quarter too high, and absorption near the edge was often only half the measured."}, "notes": ["The onsets share the error of HSE06's gap. In our tests on nine compounds of Pd, Pt or Ir without moments, none an oxide, fluoride or chloride, HSE06 missed the measured gap by 0.3 eV on average, either way.", "Coordinates of k are in the reciprocal axes of the conventional cell."], "caution": "Some of these results are doubtful; see the notes after them.", "values": {"refractive_index_at_long_wavelengths": 2.57, "electronic_permittivity": 6.61, "refractive_index_at_589_nm": 3.65, "refractive_index_at_589_nm_by_polarisation": {"along b": 2.61, "at 32° from a": 3.01, "at 56° from c": 4.91}, "birefringence_at_long_wavelengths": 0.786, "birefringence_at_589_nm": 2.297, "abbe_number": null, "onset_of_direct_absorption_at_1_per_μm_eV": 1.5, "onset_above_band_gap_eV": 0.2, "onset_of_direct_absorption_at_10_per_μm_eV": 2.15, "direct_absorption_at_589_nm_per_μm": 7.3, "efficiency_of_an_ideal_solar_cell_0.5_μm_thick_by_direct_absorption_percent": 26.4}, "structure": {"cell": {"a": 10.761, "b": 10.017, "c": 6.828, "beta": 113.5}, "sites": [["Ag", "4i", 0.1464, 0, 0.5675], ["Pd", "2a", 0, 0, 0], ["Br", "4i", 0.2404, 0, 0.2729], ["Br", "4i", 0.4086, 0, 0.8245], ["Br", "8j", 0.0653, 0.1764, 0.8028]], "relaxed_in": "r²SCAN+rVV10", "starting_structure": "a calculated one from the Alexandria database"}, "ground_state": {"method": "r²SCAN+rVV10", "program": "dft", "energy_above_hull_meV_per_atom": 82, "magnetic_order": "none"}, "notes_on_the_results": {"notes": ["Every transition is moved up by 0.77 eV, which makes the least direct gap 1.46 eV, as in HSE06. The band gap in HSE06 is 1.30 eV, and without phonons nothing is absorbed between the two.", "The transition across r²SCAN+rVV10's least direct gap, at the zone-boundary point k = (0.5, 0.5, 0), is forbidden or nearly so: its Kane energy 2|p|²/m is under 0.01 eV. The first transition at that point whose mean Kane energy is 1 eV or more lies 1.98 eV higher.", "Some polarisation reaches 1 per μm at 1.48 eV, and at 1.57 eV all of them do, a spread of 0.08 eV. The first polarisation lies along c and the last nearly perpendicular to the bc plane, 85° apart.", "Up to 8 eV, the mean ε₂, smoothed by 0.1 eV, has peaks of 10 at 2.4 eV and 3.8 at 4.3 eV.", "Light of 589 nm lies above the direct gap, so the index there is the real part of a complex one, which we haven't tested and which can change fast with the wavelength. The mean index doesn't rise from 656 nm to 486, where it is 3.23 and 2.88, so it has no Abbe number.", "Sunlight (AM1.5G) offers 35.7 mA/cm² above the band gap of 1.30 eV, of which a film 500 nm thick on a mirror, with no reflection at its front, absorbs 28.6 by direct transitions. With only the radiative loss of a perfect absorber with that gap, a film's efficiency would be 26.4%. That is as uncertain as the absorption near the edge.", "The shift exceeds the gap that it corrects, so the strength of the absorption near the edge is uncertain. Local fields would lower the index and the absorption most for light polarised perpendicular to its layers. In our tests on four layered semiconductors, that index less the one within the layers was 0.2 to 0.6 too high, so a large birefringence may be half the real one, and a small one many times too small or of the wrong sign.", "The remaining notes are on the crystal's structure and ground state.", "The crystal's relaxation moved far from the starting structure.", "In our tests on compounds of Rh, Ir, Pd, Pt or Au with oxygen or a halogen, so narrow a gap in r²SCAN+rVV10 was typically 45 to 65% narrower than HSE06's, which may itself be too wide."]}, "run_times": {"this_property": ["HSE06 single point with band energies (11 atoms, 48 k-points, bands at 8 k-points): 18 s on 16 vCPUs (AMD EPYC).", "r²SCAN+rVV10 single point with independent-particle optics (11 atoms, 5×5×5 k-mesh, 121 bands, k·p interpolation between the k-points): 16 s on 16 vCPUs (AMD EPYC).", "r²SCAN+rVV10 single point with independent-particle optics (11 atoms, 5×5×5 k-mesh, 1 k-point for the optics, 23 empty bands): 18 s on 16 vCPUs (Intel Xeon).", "Together these used 14 vCPU-minutes."]}}